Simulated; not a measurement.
{"formula": "Ti2Ru3As2", "space_group": "R3m", "property": "phonon spectrum", "method": {"name": "harmonic phonons by finite displacements in r²SCAN", "program": "The DFT code for the forces and phonopy 4.13 for the interpolation, with our own scripts for the force constants and sums", "known_error": "In our tests of r²SCAN on insulators without moments, the highest optical frequency at Γ, without any longitudinal shift, was typically 1.3% from the measured one (91 crystals) and the entropy at 298 K 1.2% (62), with nine in ten within about 6 and 4%, but one soft polar mode was 30% too low."}, "notes": ["The force constants are from frozen waves at 4 distinct wavevectors, on a superlattice that is at least 8 Å across.", "The LO–TO splitting is from Born charges and ε∞ found by perturbation theory with r²SCAN.", "The optical frequencies at Γ are without the shift of the longitudinal modes.", "On a superlattice under 10 Å across the displacements may be off by 5% or more, since it has few of the long waves on which they rest.", "The sums over the modes are given whether or not the crystal survives to each temperature, and leave out anharmonicity and thermal expansion.", "An instability between the calculated wavevectors could be missed, as could a weak one to a uniform strain.", "The Debye temperature is that of a Debye spectrum with the same mean frequency, and can lie far from the usual one, which rests on the sound waves.", "The dispersion's lines are in the reciprocal axes of the conventional cell, and run from Γ up to the wave that doubles the primitive cell. A point with * is interpolated, which is least sure for the lowest branches, and can make a real mode imaginary. At ζ = 0 the longitudinal modes have their shift for that direction. On a superlattice under 10 Å across, a low mode with * can be off by half or more, as one was in our test of HfVGe.", "Wavevectors q are in the reciprocal axes of the conventional cell."], "values": {"has_imaginary_modes": false, "highest_frequency_cm-1": 340, "optical_frequencies_at_gamma_cm-1": [135, 135, 163, 163, 178, 199, 215, 215, 219, 227, 227, 238, 238, 244, 250, 268, 268, 288], "highest_longitudinal_frequency_at_gamma_cm-1": 332, "frequencies_at_zone_boundary_cm-1": {"q = (0, 0, 3/2)": [60, 60, 93, 93, 124, 148, 180, 180, 191, 216, 219, 219, 227, 227, 236, 236, 242, 268, 268, 280, 340], "q = (1/2, 0, 1/2)": [120, 126, 139, 145, 146, 158, 163, 171, 172, 190, 203, 208, 220, 222, 226, 257, 258, 275, 276, 298, 324], "q = (0, 1/2, 1)": [127, 129, 139, 146, 153, 157, 158, 168, 169, 177, 199, 215, 221, 227, 238, 255, 255, 277, 277, 284, 328]}, "dispersion_cm-1": {"(ζ, 0, 0)": {"ζ = 0": [0, 0, 0, 135, 135, 163, 175, 178, 199, 215, 215, 219, 227, 230, 238, 244, 250, 254, 268, 288, 330], "ζ = 3/8*": [99, 116, 144, 144, 155, 159, 161, 171, 177, 188, 201, 208, 218, 223, 233, 255, 257, 273, 276, 295, 324], "ζ = 3/4*": [94, 95, 123, 125, 155, 163, 168, 175, 187, 195, 195, 205, 213, 218, 230, 251, 256, 274, 277, 290, 334], "ζ = 9/8*": [67, 68, 104, 108, 122, 169, 175, 177, 188, 209, 211, 215, 221, 221, 232, 243, 250, 271, 271, 287, 335], "ζ = 3/2": [127, 129, 139, 146, 153, 157, 158, 168, 169, 177, 199, 215, 221, 227, 238, 255, 255, 277, 277, 284, 328]}, "(ζ, ζ, 0)": {"ζ = 0": [0, 0, 0, 135, 135, 163, 175, 178, 199, 215, 215, 219, 227, 230, 238, 244, 250, 254, 268, 288, 330], "ζ = 1/6*": [78, 101, 143, 146, 149, 154, 164, 174, 182, 192, 200, 204, 218, 232, 233, 249, 254, 272, 277, 293, 324], "ζ = 1/4*": [110, 133, 145, 151, 153, 160, 165, 172, 183, 187, 192, 205, 207, 228, 237, 250, 261, 277, 281, 295, 313], "ζ = 1/3*": [129, 141, 145, 153, 154, 156, 161, 177, 179, 190, 193, 201, 217, 220, 237, 251, 263, 275, 280, 299, 305], "ζ = 1/2": [127, 129, 139, 146, 153, 157, 158, 168, 169, 177, 199, 215, 221, 227, 238, 255, 255, 277, 277, 284, 328]}, "(0, 0, ζ)": {"ζ = 0": [0, 0, 0, 135, 135, 163, 163, 187, 204, 215, 215, 220, 227, 227, 238, 238, 247, 268, 268, 272, 332], "ζ = 3/8*": [18, 18, 37, 129, 129, 167, 167, 184, 201, 215, 215, 221, 227, 227, 238, 238, 243, 268, 268, 275, 333], "ζ = 3/4*": [36, 36, 73, 115, 115, 174, 174, 177, 197, 217, 217, 220, 227, 227, 237, 237, 240, 268, 268, 279, 336], "ζ = 9/8*": [52, 52, 101, 101, 105, 162, 178, 178, 192, 217, 218, 218, 227, 227, 237, 237, 241, 268, 268, 280, 339], "ζ = 3/2": [60, 60, 93, 93, 124, 148, 180, 180, 191, 216, 219, 219, 227, 227, 236, 236, 242, 268, 268, 280, 340]}}, "density_of_states": {"bin_width_cm-1": 20, "percent_of_modes": [0, 0, 0, 1, 2, 4, 7, 12, 13, 11, 12, 9, 9, 8, 7, 1, 4]}, "mean_frequency_cm-1": 203, "mean_frequency_by_element_cm-1": {"Ti": 245, "Ru": 187, "As": 185}, "debye_temperature_of_the_mean_frequency_K": 389, "widest_gap_cm-1": 0, "zero_point_energy_meV_per_atom": 37.7, "vibrational_free_energy_meV_per_atom": {"50 K": 38, "100 K": 36, "200 K": 22, "298 K": -2, "600 K": -118, "1000 K": -331}, "vibrational_entropy_J_per_K_mol_atoms": {"50 K": 1.3, "100 K": 7.0, "200 K": 19.0, "298 K": 27.8, "600 K": 44.5, "1000 K": 57.0}, "isochoric_heat_capacity_J_per_K_mol_atoms": {"50 K": 3.9, "100 K": 13.1, "200 K": 20.8, "298 K": 22.9, "600 K": 24.4, "1000 K": 24.8}, "isochoric_specific_heat_at_298_K_J_per_g_K": 0.292, "mean_on_site_force_constant_N_per_m": {"Ti": 179, "Ru": 225, "As": 163}, "rms_displacement_along_one_axis_at_298_K_Å": {"Ti": 0.062, "Ru": 0.056, "As": 0.064}, "rms_displacement_along_one_axis_at_0_K_Å": {"Ti": 0.04, "Ru": 0.032, "As": 0.037}, "rms_displacement_by_axis_at_298_K_Å": {"Ti": {"c": 0.064, "perpendicular to c": 0.062}, "Ru": {"c": 0.057, "perpendicular to c": 0.056}, "As": {"c": 0.067, "perpendicular to c": 0.063}}}, "structure": {"cell": {"a": 4.211, "c": 20.565}, "sites": [["Ti", "3a", 0, 0, 0], ["Ti", "3a", 0, 0, 0.4889], ["Ru", "3a", 0, 0, 0.1227], ["Ru", "3a", 0, 0, 0.6173], ["Ru", "3a", 0, 0, 0.8719], ["As", "3a", 0, 0, 0.2523], ["As", "3a", 0, 0, 0.7403]], "relaxed_in": "r²SCAN", "starting_structure": "a calculated one from the Open Quantum Materials Database"}, "ground_state": {"method": "r²SCAN", "program": "dft", "energy_above_hull_meV_per_atom": 29, "magnetic_order": "none"}, "notes_on_the_results": {"notes": ["The zone's boundary is listed only where a wave doubles the cell. The softest mode there has 69% of its kinetic energy on Ru, 19% on As and 12% on Ti, and moves the atoms mostly perpendicular to c. Ru moves furthest.", "The spectrum has no gap wider than 6 cm⁻¹.", "The remaining notes are on the crystal's structure and ground state.", "At its size, the gap in r²SCAN is typically 20 to 40% too narrow, by our tests, and can be under half the real one."]}, "run_times": {"this_property": ["r²SCAN single point (7 atoms, 512 k-points): 25 s on 4 vCPUs (AMD EPYC).", "r²SCAN single point, 49 runs: from 13 s (7 atoms, 512 k-points) to 49 s (14 atoms, 256 k-points) on 16 vCPUs, summing to 27 min.", "r²SCAN DFPT permittivity and Born charges with their ground state (7 atoms, 392 k-points, further k-points of its own for the field's response): 19 s on 16 vCPUs (AMD EPYC).", "phonopy, phonon spectrum and thermal properties from given force constants (7 atoms): 3 s on 4 vCPUs (AMD EPYC).", "phonopy, phonon density of states from given force constants (7 atoms): 3 s on 4 vCPUs (AMD EPYC).", "phonopy, phonon dispersion from given force constants (7 atoms): 2 s on 4 vCPUs (AMD EPYC).", "Together these used 7.3 vCPU-hours."]}}